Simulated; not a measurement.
{"formula": "Ta6CrRu3", "space_group": "P2_1/m", "property": "relaxed structure and formation energy", "method": {"name": "r²SCAN", "program": "dft", "known_error": "On alloys and other crystals with few anions or none in our tests, it missed measured formation enthalpies by 0.05 eV per atom and volumes by 1.5% on average. Its competing phases and elements may have used any of our builds. Put on one zero, their energies agreed within 0.13 meV per atom in nine of ten, but about one magnetic run in fifty ended in another state."}, "notes": ["A learned potential took the relaxation's first steps, and DFT finished it. No distortion of lower symmetry was looked for, except any that an order of spins or orbitals brings, so the crystal may be unstable against one.", "The values with spin–orbit coupling rest on a further run, with no atom moved. All the others leave it out.", "The hull is built from a list of measured and predicted phases of these elements, in the same method. Most of those were relaxed by a learned potential and then loosely by DFT, which in a few left the potential's cell as it was.", "In our tests the cohesive energies of 22 transition metals missed by 0.4 eV per atom on average, and a compound carries its elements' errors in proportion.", "The states at the Fermi level are averaged over about 0.1 eV.", "A label such as Ta1 counts that element's sites, in the structure's order.", "The formation energy is relative to bcc Ta, antiferromagnetic bcc Cr and hcp Ru.", "Our list of phases has no other structure of this formula, so none was compared.", "r²SCAN puts the magnetic metals Cr, Fe and Co too low in energy beside many of their compounds, so one that has been made can seem unstable, most of all where that element is among its competing phases. In our tests, the formation energies of CoSb, Co₂P, Zr₂Co, HfCo₂, FeGe, FeSi and Cr₃Si lay about 0.1 to 0.2 eV per atom above measured ones, but those of Pt's alloys with Cr or Fe (CrPt₃, FePt, FePt₃ and Fe₃Pt) lay about as far below."], "structure": {"cell": {"a": 7.769, "b": 4.464, "c": 9.501, "beta": 105.58}, "sites": [["Ta", "2e", 0.0481, 0.25, 0.3985], ["Ta", "2e", 0.26, 0.25, 0.9998], ["Ta", "2e", 0.349, 0.25, 0.301], ["Ta", "2e", 0.448, 0.25, 0.6046], ["Ta", "2e", 0.645, 0.25, 0.1925], ["Ta", "2e", 0.8481, 0.25, 0.8042], ["Cr", "2e", 0.5479, 0.25, 0.9005], ["Ru", "2e", 0.1467, 0.25, 0.7011], ["Ru", "2e", 0.7574, 0.25, 0.4968], ["Ru", "2e", 0.9478, 0.25, 0.0991]], "relaxed_in": "r²SCAN", "before_relaxation": {"source": "a calculated one from the Alexandria database", "space_group": "P2_1/m", "cell": {"a": 7.808, "b": 4.499, "c": 9.544, "beta": 105.51}, "sites": [["Ta", "2e", 0.0481, 0.25, 0.3985], ["Ta", "2e", 0.2599, 0.25, 0.9997], ["Ta", "2e", 0.349, 0.25, 0.3008], ["Ta", "2e", 0.4487, 0.25, 0.6051], ["Ta", "2e", 0.6443, 0.25, 0.1921], ["Ta", "2e", 0.8483, 0.25, 0.804], ["Cr", "2e", 0.5483, 0.25, 0.9007], ["Ru", "2e", 0.1469, 0.25, 0.701], ["Ru", "2e", 0.7566, 0.25, 0.4969], ["Ru", "2e", 0.9478, 0.25, 0.0991]]}}, "values": {"formation_energy_eV_per_atom": -0.3, "energy_above_hull_meV_per_atom": 27, "cohesive_energy_eV_per_atom": 7.31, "band_gap_eV": 0.0, "states_at_fermi_level_per_eV_per_atom": 0.32, "unenhanced_sommerfeld_coefficient_mJ_per_K2_per_mol_of_atoms": 0.75, "density_g_per_cm3": 15.08, "volume_Å3_per_atom": 15.87, "magnetic_order": "none", "formation_energy_with_spin_orbit_eV_per_atom": -0.309, "band_gap_with_spin_orbit_eV": 0.0, "states_at_fermi_level_with_spin_orbit_per_eV_per_atom": 0.32, "dimensions_of_bonding": 3, "is_polar": false, "nearest_neighbours_Å": {"Ta–Cr": 2.65, "Ta–Ru": 2.67, "Ta–Ta": 2.74}, "neighbours": {"Ta1": "7 Ru at 2.67 to 2.77 Å and 7 Ta (1 at 2.74 and 6 at 3.17 to 3.22 Å)", "Ta2 and Ta5": "3 Cr at 2.65 to 2.71 Å, 4 Ru at 2.73 to 2.83 Å and 7 Ta at 2.76 to 3.24 Å", "Ta3": "8 Ta (5 at 2.74, 2 at 2.76 and 1 at 2.78 Å), 2 Cr at 3.18 Å and 4 Ru (1 at 3.19, 2 at 3.20 and 1 at 3.22 Å)", "Ta4": "1 Cr at 2.71 Å, 4 Ru (1 at 2.73, 2 at 2.76 and 1 at 2.85 Å) and 9 Ta (3 at 2.74 to 2.78 and 6 at 3.16 to 3.23 Å)", "Ta6": "5 Ru (1 at 2.70, 3 at 2.75 and 1 at 2.81 Å), 1 Cr at 2.72 Å and 8 Ta (2 at 2.74 and 6 at 3.16 to 3.24 Å)", "Cr": "10 Ta (8 at 2.65 to 2.72 and 2 at 3.18 Å), 2 Cr at 3.14 Å and 2 Ru at 3.17 and 3.18 Å", "Ru1": "8 Ta at 2.72 to 2.78 Å, 5 Ru (1 at 3.12, 2 at 3.13 and 2 at 3.14 Å) and 1 Cr at 3.18 Å", "Ru2": "11 Ta at 2.67 to 3.22 Å and 3 Ru (1 at 3.12 and 2 at 3.13 Å)", "Ru3": "9 Ta (8 at 2.70 to 2.83 and 1 at 3.19 Å), 4 Ru (2 at 3.14 and 2 at 3.16 Å) and 1 Cr at 3.17 Å"}, "lowest_mixture_of_other_formulas": [{"formula": "Ta3Ru", "space_group": "P4/mmm", "share_of_atoms": 0.4, "formation_energy_eV_per_atom": -0.313, "structure_is_from": "Alexandria"}, {"formula": "Ta2CrRu", "space_group": "P4/mmm", "share_of_atoms": 0.4, "formation_energy_eV_per_atom": -0.288, "structure_is_from": "OQMD"}, {"formula": "TaRu", "space_group": "P2/m", "share_of_atoms": 0.2, "formation_energy_eV_per_atom": -0.429, "structure_is_from": "our own calculations"}], "energy_above_that_mixture_meV_per_atom": 27}, "notes_on_the_results": {"notes": ["No lower state came from starting with parallel or opposed spins."]}, "run_times": {"relaxation_and_ground_state": ["The learned potential PET-OMat, first guess at the structure, which DFT may not use (20 atoms): 11 s on 4 vCPUs (AMD EPYC).", "r²SCAN single point (20 atoms, 32 k-points, spin-polarised): 22 s on 4 vCPUs (AMD EPYC).", "r²SCAN single point, 20 runs: from 8 s (20 atoms, 144 k-points, light settings) to 2.0 min (40 atoms, 72 k-points, spin-polarised, light settings) on 16 vCPUs (AMD EPYC), summing to 11 min.", "r²SCAN relaxation (20 atoms, 120 k-points, 7 steps): 25 s on 16 vCPUs (AMD EPYC).", "r²SCAN single point with band energies (20 atoms, 144 k-points, bands at 213 k-points): 28 s on 16 vCPUs (AMD EPYC).", "r²SCAN single point with density of states (20 atoms, 72 k-points, 576-point k-mesh for the density of states): 20 s on 16 vCPUs (Intel Xeon).", "r²SCAN+SOC single point with density of states (20 atoms, 72 k-points, 576-point k-mesh for the density of states): 67 s on 16 vCPUs (AMD EPYC).", "Together these used 3.6 vCPU-hours."]}}